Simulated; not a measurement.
{"formula": "Sc2Ru3Si4", "space_group": "C2/c", "property": "electric field gradients and quadrupole couplings", "method": {"name": "r²SCAN", "program": "dft", "known_error": "In our tests on 74 crystals, 83 quadrupole couplings of various elements lay typically 10% from the measured ones, and within 25% four times in five, though small ones can be far off."}, "notes": ["The gradients are for atoms at rest. Vzz is the tensor's principal value of largest size. A coupling is the size of eQVzz/h, for the isotope's tabulated quadrupole moment Q (Stone, IAEA, INDC(NDS)-0833, 2021). A site's number counts its element's sites in the structure's order."], "caution": "Some of these results are doubtful; see the notes after them.", "values": {"sites": {"Sc1": {"Vzz_1e21_V_per_m2": 2.43, "asymmetry": 0.57, "Vzz_axis": "at 75° to its shortest bond (to Si)", "isotope": "45Sc", "quadrupole_coupling_size_MHz": 12.9, "highest_NQR_line_MHz": 2.68}, "Sc2": {"Vzz_1e21_V_per_m2": -2.13, "asymmetry": 0.57, "Vzz_axis": "at 69° to its shortest bond (to Si)", "isotope": "45Sc", "quadrupole_coupling_size_MHz": 11.4, "highest_NQR_line_MHz": 2.35}, "Ru1": {"Vzz_1e21_V_per_m2": 4.74, "asymmetry": 0.54, "isotope": "101Ru", "quadrupole_coupling_size_MHz": 52.8, "highest_NQR_line_MHz": 15.1}, "Ru2": {"Vzz_1e21_V_per_m2": -2.57, "asymmetry": 0.45, "isotope": "101Ru", "quadrupole_coupling_size_MHz": 28.6, "highest_NQR_line_MHz": 8.29}, "Ru3": {"Vzz_1e21_V_per_m2": -6.31, "asymmetry": 0.97, "isotope": "101Ru", "quadrupole_coupling_size_MHz": 70.2, "highest_NQR_line_MHz": 18.6}, "Si1": {"Vzz_1e21_V_per_m2": -4.55, "asymmetry": 0.83}, "Si2": {"Vzz_1e21_V_per_m2": -4.45, "asymmetry": 0.54}, "Si3": {"Vzz_1e21_V_per_m2": -4.33, "asymmetry": 0.17}, "Si4": {"Vzz_1e21_V_per_m2": -2.95, "asymmetry": 0.14}, "Si5": {"Vzz_1e21_V_per_m2": -2.95, "asymmetry": 0.74}}}, "structure": {"cell": {"a": 19.034, "b": 5.279, "c": 13.334, "beta": 127.79}, "sites": [["Sc", "8f", 0.0728, 0.1321, 0.1447], ["Sc", "8f", 0.1647, 0.3729, 0.8612], ["Ru", "8f", 0.0189, 0.3786, 0.9137], ["Ru", "8f", 0.1223, 0.1263, 0.4319], ["Ru", "8f", 0.2393, 0.0918, 0.7172], ["Si", "4e", 0, 0.3704, 0.25], ["Si", "4e", 0, 0.8808, 0.25], ["Si", "8f", 0.1143, 0.3625, 0.6075], ["Si", "8f", 0.1723, 0.2487, 0.0676], ["Si", "8f", 0.2366, 0.1237, 0.3999]], "relaxed_in": "r²SCAN", "starting_structure": "a measured one from the Crystallography Open Database"}, "ground_state": {"method": "r²SCAN", "program": "dft", "energy_above_hull_meV_per_atom": 0, "magnetic_order": "none"}, "notes_on_the_results": {"notes": ["At Ru1, Ru2, Ru3, Si1, Si2, Si3, Si4 and Si5, a coarser mesh of k-points may change the gradient by up to a quarter, or by 0.04 × 10²¹ V/m² where it is small.", "Where the asymmetry is near 1, Vzz's sign and axis say little."]}, "run_times": {"this_property": ["r²SCAN single point with electric field gradients, 2 runs (36 atoms): 30 s (120 k-points) and 39 s (200 k-points) on 16 vCPUs (AMD EPYC)."]}}